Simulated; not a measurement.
{"formula": "Y2InGa3", "space_group": "Fmmm", "property": "optical response and colour of a metal", "method": {"name": "r²SCAN", "program": "dft", "known_error": "In our tests on 21 metals, its reflectance near 633 nm missed the measured one by 4 percentage points in the median, but by 19 to 28 in copper, TiN and AuAl₂, and in an earlier test by 38 in VN."}, "notes": ["The spectrum is that of independent particles, without local fields or spin–orbit coupling. The free electrons' damping isn't calculated, but taken as 0.1 eV. The transitions between bands are smeared by 0.1 eV, and their lifetimes, which would smooth peaks and dips, are left out.", "A reflectance is a flat surface's at normal incidence, and the colour is that of its mirror reflection in daylight. They and ε are means over polarisations. The film is free-standing and has that mean ε, and the sunlight is AM1.5G. The sphere is far smaller than the wavelength, and a value for a range is a mean over photon energy. The dip is the lowest clear local minimum from 390 to 750 nm, and its place is only rough.", "The lowest plasmon is taken as the first energy at which ε₁ rises through zero with an ε₂ under 2, or under 5 if that zero is sharp. The strongest peak of energy loss can lie far higher. Over 8 eV ε₁ often grazes zero, so the plasmon can be many eV wide, and another zero could have counted. Its energy hasn't been tested against measurement."], "caution": "The crystal's structure or ground state is in some doubt; see the notes after the results.", "structure": {"cell": {"a": 8.347, "b": 8.604, "c": 14.906}, "sites": [["Y", "8f", 0.25, 0.25, 0.25], ["Y", "8g", 0.2478, 0, 0], ["In", "8i", 0, 0, 0.3336], ["Ga", "8i", 0, 0, 0.1617], ["Ga", "16m", 0, 0.2425, 0.0807]], "relaxed_in": "r²SCAN", "starting_structure": "a calculated one from the Alexandria database"}, "values": {"unscreened_plasma_energy_of_free_electrons_eV": 4.45, "least_unscreened_plasma_energy_over_polarisations_eV": 3.85, "polarisation_of_plasmon_and_onset": "along b", "lowest_plasmon_eV": 13.47, "interband_onset_eV": null, "reflectance_percent": {"450 nm": 45, "550 nm": 48, "633 nm": 49, "650 nm": 50}, "permittivity_at_633_nm": {"ε1": 5.0, "ε2": 18}, "dip_in_reflectance": {"wavelength_nm": 400, "reflectance_percent": 45}, "interband_ε2": {"0.5 eV": 14, "0.75 eV": 9.3, "1 eV": 7.9, "1.25 eV": 12, "1.5 eV": 19, "2 eV": 17, "3 eV": 14, "5 eV": 8.4}, "colour_CIELAB": {"L*": 75, "a*": -1, "b*": 3, "C*": 3}, "sunlight_absorbed_by_an_opaque_piece_percent": 50, "daylight_through_a_10_nm_film_percent": 26, "width_of_hyperbolic_range_eV": 0.0, "absorption_of_a_small_sphere_in_water_um2_per_um3": {"400 to 700 nm": 14, "700 to 1350 nm": 6.3}, "mean_interband_ε2_from_800_to_2500_nm": 11}, "ground_state": {"method": "r²SCAN", "program": "dft", "energy_above_hull_meV_per_atom": 65, "magnetic_order": "none"}, "notes_on_the_results": {"notes": ["The free electrons' plasma energy is 4.45 eV (3.8 along a, 4.8 along b and 4.6 along c). The plasmon is given for light polarised along b, where the crystal conducts best. That polarisation's ε₁ first rises through zero at 0.97 eV, but with an ε₂ of 9.8 that is too damped to count as a plasmon. The lowest zero that is sharp, or has little loss, is the plasmon at 13.47 eV.", "Up to 8 eV, the mean ε₂ of the transitions between bands has a local peak of 23 at 1.6 eV. For light polarised along b, the ε₂ of the transitions between bands is already over 1 at 0.3 eV, the lowest energy that is looked at, so no onset is given. A clear window, in which it stays under 1 just above the plasmon, is looked for only where the plasmon lies under 5 eV.", "At 633 nm, depending on the polarisation, it reflects 51% along a, 48% along b and 47% along c, a contrast of 3 points by the unrounded values.", "Between 0.5 and 5 eV, a small sphere of it in water absorbs with its most prominent peak at 0.96 eV, where its cross-section for each volume is 9.6 μm² per μm³ and ε is −1.3 + 9.6i for the polarisation that absorbs most. By 5 eV that cross-section has risen further, to 59. The sphere's plasmon needs ε₁ near −3.5 and a small ε₂.", "From 5.16 eV to 6.17 eV, ε₁ is negative for one polarisation and positive for another, and that is the widest of several such stretches. But to count as hyperbolic it has to be larger in size than ε₂ in both, and no such range is 0.05 eV wide. Within that stretch it comes nearest at 5.88 eV, where ε is 2.5 + 8.5i along a, −5.8 + 6.5i along b and −5.8 + 6.5i along c.", "The remaining notes are on the crystal's structure and ground state.", "The crystal's relaxation moved far from the starting structure."]}, "run_times": {"this_property": ["r²SCAN single point with independent-particle optics (12 atoms, 243 k-points, 172 bands, k·p interpolation between the k-points): 6.5 min on 4 vCPUs (Intel Xeon)."]}}